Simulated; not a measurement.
{"material": "amorphous Mg₀.₈Y₀.₂O₁.₁ on GaN", "family": "amorphous insulators on GaN and silicon carbide", "design": {"channel": "GaN", "host": "Mg", "guest": "Y", "share": 0.2, "nitrogen": 0}, "what": "one cell of amorphous Mg₀.₈Y₀.₂O₁.₁", "formula": "Mg48Y12O66", "method": "Quenched from the melt with the learned potential PET-MAD, which also gave the vibrations, and relaxed with its cell in r²SCAN (our DFT code). The gap with vibrations is from one snapshot, so its difference from the gap at rest is noisy. A gap is at Γ. It passes over one filled level for every 20 anions, and up to as many empty ones that are spread over fewer than ten atoms. The optical permittivity is from r²SCAN in VASP.", "check_against_measurements": {"summary": "Barriers for holes were compared with 18 photoemission values from three groups, mostly of simple oxides on GaN. A change of insulator within one group's values was 0.63 eV off, against 1.03 eV for predicting no change, but among the metal oxides alone it was hardly better than predicting no change. Barriers for electrons failed the same check (1.6 eV off, no better than no change), and oxynitrides, the interface's own dipole and the other properties are unchecked.", "properties": {"barrier for holes": {"bar": "missed, with an error in a change of 0.63 eV, where 0.5 was allowed and predicting no change gives 1.03", "least_change_taken_as_resolved": "0.65 eV"}}, "failed": {"barrier for electrons": "an error in a change of 1.63 eV, against a bar of 0.50 and 1.60 for predicting no change"}}, "caveats": ["The hybrid's gaps of these glasses can miss those of real films by about 2 eV either way. Silica's is 9.9 eV against a measured 8.9 (Afanas'ev and Stesmans, 2000), and MgO's barriers on GaN are 2.3 eV for holes and 0.1 for electrons, against a measured 1.2 and 2.8 (Supardan and colleagues, 2019)."], "caution": "Some of these results are doubtful; see the notes after them.", "quench_ps": 13.8, "partly_crystallised": false, "density_g_cm3": 3.411, "optical_permittivity_zz": 3.077, "gap_ev": {"r2scan": 3.542, "hse06": 4.497, "dielectric_dependent_pbe0": 5.913, "dielectric_dependent_pbe0_with_vibrations": 5.675}, "cations": {"Mg": {"anions_around": 4.375, "median_bond_angstrom": 2.008}, "Y": {"anions_around": 6.0, "median_bond_angstrom": 2.284}}, "largest_force_left_ev_angstrom": 0.048, "structure_from_learned_potential": {"lattice_angstrom": [[11.702, 0.0, 0.0], [0.0, 11.702, 0.0], [0.0, 0.0, 11.702]], "sites_fractional": [["Y", 0.9445, 0.9292, 0.6082], ["O", 0.0178, 0.3521, 0.7022], ["O", 0.2121, 0.1897, 0.0682], ["O", 0.2844, 0.4343, 0.6781], ["O", 0.373, 0.3912, 0.3967], ["O", 0.4059, 0.7371, 0.0252], ["O", 0.9877, 0.7529, 0.3008], ["Mg", 0.6396, 0.9304, 0.8003], ["O", 0.3794, 0.7197, 0.7891], ["Y", 0.7707, 0.1181, 0.3862], ["O", 0.7465, 0.9735, 0.976], ["O", 0.7697, 0.2134, 0.0836], ["O", 0.1533, 0.4297, 0.9899], ["O", 0.1215, 0.4403, 0.4795], ["Mg", 0.515, 0.9515, 0.3859], ["O", 0.9143, 0.607, 0.735], ["Mg", 0.6621, 0.3279, 0.5785], ["Mg", 0.2254, 0.3073, 0.3895], ["Mg", 0.5448, 0.1013, 0.6152], ["Mg", 0.8003, 0.6244, 0.9181], ["O", 0.6831, 0.1655, 0.5532], ["Mg", 0.1564, 0.9749, 0.7835], ["Mg", 0.149, 0.4127, 0.1529], ["Mg", 0.135, 0.0668, 0.993], ["Mg", 0.7639, 0.6812, 0.699], ["Mg", 0.8984, 0.6573, 0.193], ["Mg", 0.3099, 0.0253, 0.3273], ["Y", 0.4396, 0.0951, 0.8525], ["O", 0.4042, 0.5218, 0.9099], ["Mg", 0.0593, 0.1039, 0.49], ["Mg", 0.3558, 0.7821, 0.3824], ["Mg", 0.8782, 0.7068, 0.4339], ["Y", 0.2931, 0.5313, 0.5053], ["O", 0.9101, 0.5472, 0.4574], ["Mg", 0.9964, 0.1926, 0.7671], ["Mg", 0.4128, 0.4723, 0.2476], ["Mg", 0.2773, 0.5822, 0.77], ["O", 0.1255, 0.6527, 0.8999], ["O", 0.2934, 0.8795, 0.5058], ["O", 0.5064, 0.9211, 0.9076], ["Mg", 0.7241, 0.8697, 0.2701], ["O", 0.7543, 0.699, 0.2921], ["Mg", 0.7332, 0.804, 0.0187], ["O", 0.104, 0.3088, 0.2729], ["Mg", 0.707, 0.3815, 0.3483], ["O", 0.6364, 0.465, 0.4808], ["Mg", 0.8605, 0.9603, 0.8499], ["O", 0.8475, 0.3016, 0.4175], ["O", 0.7847, 0.3475, 0.6959], ["O", 0.1709, 0.6476, 0.6457], ["Mg", 0.0471, 0.7099, 0.7564], ["Mg", 0.3962, 0.3252, 0.7349], ["O", 0.6666, 0.6345, 0.0233], ["Mg", 0.4743, 0.7779, 0.1687], ["Mg", 0.0224, 0.5758, 0.5744], ["O", 0.0098, 0.9959, 0.081], ["O", 0.2287, 0.6776, 0.4014], ["O", 0.9952, 0.7591, 0.5549], ["Y", 0.6079, 0.6482, 0.4263], ["Mg", 0.6614, 0.5934, 0.1807], ["O", 0.1162, 0.9926, 0.6159], ["Y", 0.2918, 0.0606, 0.5866], ["Mg", 0.4585, 0.2356, 0.3663], ["Mg", 0.6786, 0.8884, 0.5565], ["O", 0.3239, 0.9573, 0.7465], ["O", 0.6213, 0.8525, 0.1427], ["O", 0.4007, 0.8966, 0.2697], ["Y", 0.2723, 0.6086, 0.0313], ["Mg", 0.5839, 0.9797, 0.0444], ["Mg", 0.6083, 0.2439, 0.1407], ["Y", 0.998, 0.9359, 0.2725], ["O", 0.8246, 0.9985, 0.2316], ["O", 0.62, 0.114, 0.7941], ["O", 0.6419, 0.3453, 0.9508], ["Y", 0.9688, 0.4259, 0.3401], ["Mg", 0.6631, 0.4035, 0.799], ["O", 0.9335, 0.1457, 0.6144], ["O", 0.135, 0.1448, 0.8425], ["Mg", 0.7117, 0.1783, 0.9242], ["O", 0.0178, 0.5316, 0.1811], ["Mg", 0.9013, 0.3064, 0.5802], ["O", 0.6764, 0.9576, 0.4052], ["O", 0.8748, 0.4726, 0.9397], ["Mg", 0.3749, 0.2098, 0.1118], ["Y", 0.0645, 0.8159, 0.9997], ["O", 0.7805, 0.9546, 0.6927], ["O", 0.2628, 0.5252, 0.1983], ["Mg", 0.1612, 0.166, 0.221], ["O", 0.1664, 0.74, 0.1245], ["Mg", 0.1385, 0.6524, 0.26], ["O", 0.1865, 0.2102, 0.5224], ["O", 0.3238, 0.185, 0.2733], ["Mg", 0.7811, 0.3836, 0.0518], ["O", 0.3729, 0.2719, 0.8975], ["O", 0.7587, 0.4568, 0.2071], ["Mg", 0.7742, 0.1314, 0.6957], ["Y", 0.4179, 0.8097, 0.6318], ["O", 0.4488, 0.6205, 0.5618], ["O", 0.0044, 0.8752, 0.8041], ["O", 0.4675, 0.3528, 0.1392], ["O", 0.2061, 0.9267, 0.9413], ["O", 0.5107, 0.6194, 0.2579], ["O", 0.7405, 0.7353, 0.5424], ["O", 0.5108, 0.8013, 0.4538], ["Mg", 0.849, 0.0647, 0.0821], ["Mg", 0.5523, 0.5173, 0.6313], ["O", 0.5135, 0.1282, 0.0521], ["Mg", 0.1596, 0.7766, 0.5252], ["Mg", 0.9036, 0.4441, 0.7759], ["O", 0.7221, 0.7728, 0.8437], ["Mg", 0.1563, 0.3446, 0.6185], ["O", 0.622, 0.2373, 0.3121], ["O", 0.1419, 0.042, 0.331], ["O", 0.5519, 0.9337, 0.6511], ["Mg", 0.0233, 0.5347, 0.9925], ["O", 0.9299, 0.0043, 0.4354], ["O", 0.8624, 0.1336, 0.848], ["Y", 0.531, 0.6631, 0.895], ["O", 0.435, 0.0827, 0.4523], ["Mg", 0.4758, 0.3838, 0.9739], ["Mg", 0.351, 0.8509, 0.8987], ["O", 0.6492, 0.5692, 0.761], ["O", 0.8912, 0.7215, 0.0345], ["Mg", 0.2067, 0.2836, 0.9264], ["O", 0.5449, 0.367, 0.6888], ["O", 0.407, 0.1687, 0.6814]]}, "structure_after_r2scan": {"lattice_angstrom": [[11.76, 0.227, 0.106], [0.227, 11.533, -0.256], [0.106, -0.256, 11.818]], "sites_fractional": [["Y", 0.9421, 0.9313, 0.6053], ["O", 0.0248, 0.3476, 0.7047], ["O", 0.2068, 0.1938, 0.0688], ["O", 0.2923, 0.4422, 0.6847], ["O", 0.3688, 0.3939, 0.3947], ["O", 0.403, 0.7365, 0.0294], ["O", 0.9884, 0.7545, 0.3017], ["Mg", 0.6402, 0.9315, 0.8007], ["O", 0.381, 0.7154, 0.7918], ["Y", 0.7696, 0.1107, 0.39], ["O", 0.7444, 0.9768, 0.9745], ["O", 0.7643, 0.2146, 0.0855], ["O", 0.1598, 0.4326, 0.9921], ["O", 0.1369, 0.4427, 0.4931], ["Mg", 0.5123, 0.9526, 0.3952], ["O", 0.9004, 0.6124, 0.7562], ["Mg", 0.6809, 0.3263, 0.5677], ["Mg", 0.2146, 0.3154, 0.3933], ["Mg", 0.5504, 0.1239, 0.6386], ["Mg", 0.8095, 0.6231, 0.9129], ["O", 0.6877, 0.1574, 0.5583], ["Mg", 0.1574, 0.9689, 0.7813], ["Mg", 0.1466, 0.4139, 0.1539], ["Mg", 0.1288, 0.0702, 0.9916], ["Mg", 0.7557, 0.6787, 0.6996], ["Mg", 0.9049, 0.6685, 0.1863], ["Mg", 0.3102, 0.0294, 0.3262], ["Y", 0.4338, 0.0918, 0.8541], ["O", 0.4176, 0.5147, 0.9151], ["Mg", 0.0652, 0.0941, 0.4872], ["Mg", 0.3672, 0.7739, 0.3913], ["Mg", 0.8792, 0.7101, 0.4299], ["Y", 0.2971, 0.5365, 0.5115], ["O", 0.9213, 0.5472, 0.4382], ["Mg", 0.9972, 0.193, 0.7677], ["Mg", 0.41, 0.4775, 0.252], ["Mg", 0.2641, 0.5961, 0.7698], ["O", 0.1304, 0.6492, 0.8886], ["O", 0.3068, 0.8776, 0.5154], ["O", 0.5048, 0.9177, 0.9077], ["Mg", 0.7219, 0.8682, 0.2655], ["O", 0.7579, 0.6981, 0.2868], ["Mg", 0.7331, 0.8041, 0.0143], ["O", 0.093, 0.3153, 0.2745], ["Mg", 0.6899, 0.372, 0.3444], ["O", 0.6346, 0.4624, 0.4787], ["Mg", 0.8606, 0.9648, 0.8486], ["O", 0.8335, 0.3004, 0.4233], ["O", 0.7926, 0.3473, 0.6905], ["O", 0.1719, 0.6564, 0.6417], ["Mg", 0.0372, 0.7062, 0.7479], ["Mg", 0.4025, 0.3367, 0.7517], ["O", 0.6746, 0.6267, 0.0217], ["Mg", 0.4749, 0.7775, 0.1698], ["Mg", 0.0448, 0.5836, 0.5364], ["O", 0.0072, 0.0001, 0.0787], ["O", 0.2286, 0.6814, 0.4048], ["O", 0.9957, 0.7557, 0.5512], ["Y", 0.6154, 0.6472, 0.4286], ["Mg", 0.6651, 0.5942, 0.1794], ["O", 0.1206, 0.9751, 0.6087], ["Y", 0.2957, 0.0635, 0.591], ["Mg", 0.4493, 0.2354, 0.3676], ["Mg", 0.6722, 0.8898, 0.555], ["O", 0.3239, 0.9587, 0.7502], ["O", 0.6203, 0.8519, 0.1393], ["O", 0.4022, 0.8906, 0.2802], ["Y", 0.2741, 0.6025, 0.0289], ["Mg", 0.58, 0.9776, 0.043], ["Mg", 0.6055, 0.2353, 0.1497], ["Y", 0.0013, 0.9342, 0.2658], ["O", 0.8238, 0.9938, 0.2307], ["O", 0.6167, 0.1183, 0.7999], ["O", 0.6472, 0.3473, 0.9412], ["Y", 0.9327, 0.4206, 0.31], ["Mg", 0.6622, 0.4004, 0.7902], ["O", 0.9388, 0.1405, 0.6153], ["O", 0.1343, 0.1431, 0.8428], ["Mg", 0.7096, 0.1765, 0.9268], ["O", 0.0078, 0.5279, 0.1708], ["Mg", 0.916, 0.3035, 0.5765], ["O", 0.675, 0.9546, 0.4044], ["O", 0.8802, 0.4659, 0.9401], ["Mg", 0.371, 0.2174, 0.1112], ["Y", 0.0645, 0.8156, 0.9902], ["O", 0.7806, 0.9535, 0.6965], ["O", 0.2606, 0.5267, 0.1964], ["Mg", 0.1585, 0.1678, 0.2211], ["O", 0.1521, 0.7356, 0.1205], ["Mg", 0.1408, 0.6561, 0.2624], ["O", 0.1836, 0.2069, 0.5216], ["O", 0.3183, 0.1886, 0.2695], ["Mg", 0.7761, 0.3841, 0.0448], ["O", 0.3744, 0.2724, 0.911], ["O", 0.7553, 0.4464, 0.2121], ["Mg", 0.7782, 0.1355, 0.6972], ["Y", 0.4243, 0.8126, 0.6411], ["O", 0.4528, 0.6238, 0.5551], ["O", 0.005, 0.8766, 0.8017], ["O", 0.4729, 0.3545, 0.1451], ["O", 0.2034, 0.9245, 0.9403], ["O", 0.5124, 0.6227, 0.2616], ["O", 0.7435, 0.7332, 0.5438], ["O", 0.5214, 0.8046, 0.464], ["Mg", 0.8443, 0.0627, 0.086], ["Mg", 0.5441, 0.5089, 0.6254], ["O", 0.5108, 0.1286, 0.0559], ["Mg", 0.1636, 0.7957, 0.5346], ["Mg", 0.9062, 0.4441, 0.7747], ["O", 0.7111, 0.7701, 0.8453], ["Mg", 0.1667, 0.3485, 0.6258], ["O", 0.6143, 0.2265, 0.3163], ["O", 0.1415, 0.0414, 0.3254], ["O", 0.5491, 0.9462, 0.6562], ["Mg", 0.0239, 0.5324, 0.9917], ["O", 0.9328, 0.0003, 0.432], ["O", 0.8619, 0.1373, 0.846], ["Y", 0.5342, 0.6594, 0.8966], ["O", 0.4227, 0.0886, 0.4491], ["Mg", 0.4853, 0.3794, 0.9824], ["Mg", 0.3514, 0.848, 0.9049], ["O", 0.6396, 0.5659, 0.75], ["O", 0.8931, 0.7269, 0.0301], ["Mg", 0.2072, 0.2814, 0.9272], ["O", 0.5502, 0.3533, 0.6784], ["O", 0.3982, 0.1753, 0.6929]]}, "notes_on_the_results": {"known_limit": "Against 12 measured cases on GaN and SiC, ten of this method's conduction edges were within about 0.8 eV, as often high as low. MgO's was about 3 eV too low, and that of an oxide of Al and Ti 1.5 eV too high. So a change in the barrier for electrons between insulators was no better than predicting none. "}, "run_times": ["r²SCAN and HSE06 on the channel's crystal in our DFT code (4 atoms): 11 s on 16 vCPUs (Intel Xeon).", "melt, quench and vibrations of the glass with PET-MAD, 6 runs (126 atoms): 1,035 to 3,420 s each on 4 vCPUs (AMD EPYC, Intel Xeon).", "r²SCAN relaxation of the glass in our DFT code, 6 runs (126 atoms): 81 to 481 s each on 16 vCPUs (AMD EPYC, Intel Xeon).", "levels of the glass in our DFT code, once with HSE06 and twice with dielectric-dependent PBE0, 6 runs (126 atoms): 301 to 694 s each on 16 vCPUs (AMD EPYC, Intel Xeon).", "melt and quench of the insulator on the channel with PET-MAD, 10 runs (303 atoms): 1,526 to 2,044 s each on 16 vCPUs (AMD EPYC).", "r²SCAN relaxation of the stack in our DFT code, 10 runs (393 atoms): 382 to 830 s each on 16 vCPUs (Intel Xeon)."]}